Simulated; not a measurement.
{"formula": "Cu2GaAlSe2S2", "space_group": "C2", "property": "point defect", "of": {"defect": "Mn on Cu's site", "site": ["Cu", "2a", 0, 0, 0]}, "method": {"name": "DD-RSH-CAM supercell at one k-point, with the atoms held where r²SCAN left them after a search in PBEsol, and corrected for its size", "program": "VASP 6.6.1, with our DFT code for the band gap and the permittivities, and pydefect 0.10.1 for the correction", "known_error": "Only four levels of V to Ni in semiconductors were checked, which were 0.5 eV from measured ones on average and up to 1.2."}, "notes": ["Where Mn has a partly filled d or f shell, its levels are less sure, since its structures and spins come from semilocal functionals, and a hybrid too can misplace such a shell.", "Only the nearest neighbours are listed, so longer bonds may be left out.", "The remaining notes are on the crystal's structure and ground state.", "r²SCAN puts Cu's and Ag's filled d levels too high, so such a compound's gap is typically 0.6 to 1.1 eV too narrow, and can close."], "caution": "Some of these results are doubtful; see the notes after them.", "structure": {"cell": {"a": 7.705, "b": 10.788, "c": 5.462, "beta": 135.1}, "sites": [["Cu", "2a", 0, 0, 0], ["Cu", "2b", 0, 0.2795, 0.5], ["Ga", "2a", 0, 0.5131, 0], ["Al", "2b", 0, 0.7711, 0.5], ["Se", "4c", 0.2442, 0.1417, 0.9971], ["S", "4c", 0.249, 0.8897, 0.5072]], "relaxed_in": "r²SCAN", "starting_structure": "a calculated one from the Materials Project"}, "values": {"host_band_gap_eV": 2.83, "stable_charges": [1, 0], "further_charges_may_be_stable": true, "transition_levels": [{"charges": "+1/0", "above_valence_band_eV": null, "below_conduction_band_eV": null}]}, "ground_state": {"method": "r²SCAN", "program": "our DFT code", "energy_above_hull_meV_per_atom": 30, "magnetic_order": "none"}, "notes_on_the_results": {"notes": ["Charges from +4 to −4 were calculated, in a supercell of 48 atoms whose images lie 10.2 Å apart. There, at one mean-value k-point, away from Γ, VASP relaxed 56 defect structures with PBEsol, and then, with r²SCAN, the best at each charge that the defect held. A relaxation stops, often at its first step in the second functional, once it is predicted to gain under 4 meV more in the first or 8 meV in the second, and that gain is counted. One that runs out of steps may have up to 50 meV left. The size correction (after Kumagai and Oba) uses a static permittivity of 9.2 to 9.9 by axis. Of two sites it is on the one that is lowest at a charge of +4, by 0.02 eV in PBEsol. Its other charges were started only there, and on another site its levels may differ.", "VASP then ran DD-RSH-CAM on seven of the defect's structures and on the perfect cell, with the atoms held. Those are the states that were stable in r²SCAN or might become so, with any other spin that lay lowest in PBEsol but that neither of the two could hold, and the hybrid hasn't tested any other charge. The valence-band top is the perfect cell's highest level, moved by r²SCAN's step from its k-point to the true top, and the gap of 2.8 eV is DD-RSH-CAM's by our DFT code. DD-RSH-CAM's share of exact exchange falls from 100% at short range to 14% at long range, which is the inverse of the crystal's electronic permittivity, and is half way between at 0.4 Å. In our tests DD-RSH-CAM gives Cu₂O its measured gap, but makes those of CuCl, CuBr and CuI 0.5 to 0.8 eV too wide.", "As the Fermi level rises through the gap, the defect's charge goes from +1 to 0. (+1/0) isn't settled: at a charge of 0, a further electron may well be held like the one before it, but this method can't show by how much. It isn't known whether the defect can turn negative.", "Counting from the valence-band top, the study from r²SCAN's energies, in HSE06's gap of 2.2 eV, has (+1/0) at 2.13 eV. That puts (+1/0) 0.04 eV below HSE06's conduction-band bottom.", "At a charge of +1, with five unpaired electrons and 98% of the atoms' spin on one Mn, it has 2 S at 2.40 Å and 2 Se at 2.52 Å, where Cu had 2 S at 2.29 Å and 2 Se at 2.43 Å.", "In DD-RSH-CAM some of the charge is in a band at a charge of +2, so that state is left out.", "These further numbers aren't settled. By DD-RSH-CAM's own states, at +2, +1, 0, −1, −2, −3 and −4, (+1/0) lies 0.30 eV inside the conduction band. The energy of so spread an electron depends on the cell. At its one k-point, the perfect crystal's lowest empty level lies 0.82 eV above the conduction-band bottom, and the electron gains up to 0.25 eV by exchange with itself."]}, "run_times": {"this_property": ["Our DFT code, r²SCAN DFPT permittivity and Born charges with their ground state (8 atoms, 128 k-points, further k-points of its own for the field's response): 56 s on 16 vCPUs (AMD EPYC).", "Our DFT code, RPA@r²SCAN dielectric matrix at one q-point with its ground state (8 atoms, 4 k-points, 668 empty bands, 150 eV screening cutoff): 21 s on 16 vCPUs (AMD EPYC).", "Our DFT code, DD-RSH-CAM single point (8 atoms, 112 k-points): 2.1 min on 16 vCPUs (AMD EPYC).", "Our DFT code, DD-RSH-CAM's screened stand-in single point with band energies (8 atoms, 112 k-points, bands at 3 k-points): 1.8 min on 16 vCPUs (AMD EPYC).", "Our DFT code, r²SCAN single point (8 atoms, 75 k-points): 11 s on 4 vCPUs (Intel Xeon 6975P-C).", "Our DFT code, HSE06 single point with band energies (8 atoms, 112 k-points, bands at 3 k-points): 2.0 min on 16 vCPUs (AMD EPYC).", "Our DFT code, r²SCAN single point with band energies (8 atoms, 128 k-points, bands at 4 k-points): 14 s on 4 vCPUs (AMD EPYC).", "Our DFT code, r²SCAN DFPT Γ-point phonons, permittivity and Born charges with their ground state (8 atoms, 128 k-points, further k-points of its own for the field's response): 93 s on 16 vCPUs (AMD EPYC).", "pydefect, finite-size charge corrections, 63 runs: 1 to 4 s each on 4 vCPUs, summing to 2.5 min.", "Its runs, timed or not, include those on the perfect crystal, and the semilocal search for the defect's structures."]}}